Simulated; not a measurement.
{"formula": "SnTeS4", "space_group": "P2/m", "property": "band gap", "method": {"name": "HSE06, without phonons or spin–orbit coupling, but for the values that name the coupling", "program": "dft", "known_error": "In our tests on 150 semiconductors to which it gave 1 to 4 eV, HSE06 missed the measured gap by 0.3 eV on average, and was up to about 1 eV too narrow in ionic ones."}, "notes": ["HSE06's band edges were sought on its k-mesh, at points where the ground state's bands lie at or near their edges, and where its own levels pointed to a narrower gap. So a place that symmetry doesn't fix is usually taken from those bands, and is only rough.", "The change that spin–orbit coupling makes to the gap is from HSE06 made self-consistent with it.", "Coordinates of k are in the reciprocal axes of the conventional cell."], "structure": {"cell": {"a": 6.479, "b": 3.724, "c": 5.955, "beta": 89.96}, "sites": [["Sn", "1a", 0, 0, 0], ["Te", "1e", 0.5, 0.5, 0], ["S", "2m", 0.3214, 0, 0.2563], ["S", "2n", 0.1561, 0.5, 0.7513]], "relaxed_in": "r²SCAN+rVV10", "starting_structure": "a calculated one from the Open Quantum Materials Database"}, "values": {"band_gap_eV": 1.28, "gap_type": "indirect", "valence_top_at": "near k = (0.39, 0.15, 0.32)", "conduction_bottom_at": "near k = (0.48, 0.5, −0.29)", "least_direct_gap_eV": 1.68, "least_direct_gap_at": "zone-boundary point k = (0.5, 0, 0)", "band_gap_with_spin_orbit_eV": 1.28, "least_direct_gap_with_spin_orbit_eV": 1.62}, "ground_state": {"method": "r²SCAN+rVV10", "program": "dft", "energy_above_hull_meV_per_atom": 57, "band_gap_eV": 0.87, "band_gap_with_spin_orbit_eV": 0.86, "magnetic_order": "none"}, "run_times": {"this_property": ["HSE06 single point with band energies, 2 runs (6 atoms): 14 s (45 k-points, bands at 4 k-points) and 22 s (108 k-points, bands at 12 k-points) on 16 vCPUs (AMD EPYC).", "HSE06+SOC single point with band energies (6 atoms, 45 k-points, bands at 4 k-points): 63 s on 16 vCPUs (AMD EPYC).", "Together these used 26 vCPU-minutes."]}}